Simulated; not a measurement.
{"series": "CHC* + O* → C2* + OH*, on the clean faces of conductors", "what_changes": "the face", "about": "These values are gathered from the members' own records, and the series may have further members that aren't given here. A pair of members is compared in the methods that have both. The methods disagree on it if two put it in opposite orders, each by more than any stated margin, and it's otherwise too close to tell if one is within that margin. Signs are counted likewise. A percentage is null where the mean size is within the margin. Agreement between methods doesn't show that they're right.", "quantities": [{"quantity": "the reaction's energy, in eV", "methods_and_checks": ["Plane-wave PAW DFT. rev-vdW-DF2 made the structures and vibrations, from starts that learned potentials proposed, and r²SCAN+rVV10, optB88-vdW and RPBE are single points on those structures. optB88-vdW is close kin to rev-vdW-DF2, so their agreement shows little, and RPBE has no dispersion, so it binds large fragments too weakly. A star marks what is adsorbed. Each fragment is alone in its cell on a clean face, where a film that grows is crowded and rough. Energies are electronic, with no zero-point energy unless they say so. Against 9 binding energies of H, O and small molecules on Ru, Rh and Ir, derived from measurements, the mean absolute error was 0.33 eV (29% of the mean size) in rev-vdW-DF2, 0.49 (43%) in r²SCAN+rVV10, 0.33 (29%) in optB88-vdW and 0.29 (25%) in RPBE. In rev-vdW-DF2, all of them were too strong. RPBE's error is mostly that of NH₃ and two alkanes, which it binds too weakly or not at all. In rev-vdW-DF2, 7 differences between them of over 0.2 eV (0.61 on average) were 25% off, and 100% had the right sign. So rev-vdW-DF2 missed our pass mark (0.2 eV and 25%, with differences under 50% off and 85% right in sign). Trends between faces are barely tested. No measured case had a halogen, a precursor or a large ligand, or was on Mo or a compound."], "members": [{"member": "Co(0001)", "rev-vdW-DF2": 0.79, "r²SCAN+rVV10": 0.47, "optB88-vdW": 0.78, "RPBE": 0.77}, {"member": "Cu(111)", "rev-vdW-DF2": -0.01, "r²SCAN+rVV10": -0.08, "optB88-vdW": -0.01, "RPBE": 0.05}, {"member": "Ir(100)", "rev-vdW-DF2": 0.71, "r²SCAN+rVV10": 0.69, "optB88-vdW": 0.69, "RPBE": 0.73}, {"member": "Ir(111)", "rev-vdW-DF2": 0.95, "r²SCAN+rVV10": 0.94, "optB88-vdW": 1.0, "RPBE": 0.96}, {"member": "Ir(211)", "rev-vdW-DF2": 0.49, "r²SCAN+rVV10": 0.41, "optB88-vdW": 0.52, "RPBE": 0.54}, {"member": "Mo(110)", "rev-vdW-DF2": 0.97, "r²SCAN+rVV10": 0.95, "optB88-vdW": 0.97, "RPBE": 1.01}, {"member": "Mo(111)", "rev-vdW-DF2": 0.32, "r²SCAN+rVV10": 0.27, "optB88-vdW": 0.28, "RPBE": 0.08}, {"member": "Mo(321)", "rev-vdW-DF2": 0.57, "r²SCAN+rVV10": 0.55, "optB88-vdW": 0.54, "RPBE": 0.42}, {"member": "Ni(111)", "rev-vdW-DF2": 0.73, "r²SCAN+rVV10": 0.46, "optB88-vdW": 0.72, "RPBE": 0.75}, {"member": "Pt(111)", "rev-vdW-DF2": 0.86, "r²SCAN+rVV10": 0.88, "optB88-vdW": 0.88, "RPBE": 0.82}, {"member": "Rh(100)", "rev-vdW-DF2": 0.81, "r²SCAN+rVV10": 0.76, "optB88-vdW": 0.76, "RPBE": 0.73}, {"member": "Rh(111)", "rev-vdW-DF2": 0.85, "r²SCAN+rVV10": 0.78, "optB88-vdW": 0.85, "RPBE": 0.89}, {"member": "Rh(211)", "rev-vdW-DF2": 0.28, "r²SCAN+rVV10": 0.19, "optB88-vdW": 0.31, "RPBE": 0.34}, {"member": "Ru(0001)", "rev-vdW-DF2": 1.21, "r²SCAN+rVV10": 1.23, "optB88-vdW": 1.22, "RPBE": 1.22}, {"member": "Ru(10-11)", "rev-vdW-DF2": 1.0, "r²SCAN+rVV10": 0.91, "optB88-vdW": 1.02, "RPBE": 1.09}, {"member": "Ru(10-15)", "rev-vdW-DF2": 0.38, "r²SCAN+rVV10": 0.33, "optB88-vdW": 0.41, "RPBE": 0.39}, {"member": "W(110)", "rev-vdW-DF2": 1.13, "r²SCAN+rVV10": 1.13, "optB88-vdW": 1.14, "RPBE": 1.17}], "agreement": {"margin": 0.05, "all methods but RPBE": {"on_each_member's_sign": {"agree": 16, "disagree": 0, "too_close_to_tell": 1}, "on_each_pair's_order": {"agree": 119, "disagree": 3, "too_close_to_tell": 14}}, "all methods": {"on_each_member's_sign": {"agree": 16, "disagree": 0, "too_close_to_tell": 1}, "on_each_pair's_order": {"agree": 113, "disagree": 6, "too_close_to_tell": 17}}, "r²SCAN+rVV10 against rev-vdW-DF2": {"on_each_member's_sign": {"agree": 16, "disagree": 0, "too_close_to_tell": 1}, "on_each_pair's_order": {"agree": 121, "disagree": 3, "too_close_to_tell": 12}, "mean_difference": -0.0688, "mean_absolute_difference_as_percent_of_the_mean_size": 10.4, "mean_absolute_difference_in_changes_between_members_as_percent_of_their_mean_size": 23.9}, "optB88-vdW against rev-vdW-DF2": {"on_each_member's_sign": {"agree": 16, "disagree": 0, "too_close_to_tell": 1}, "on_each_pair's_order": {"agree": 125, "disagree": 0, "too_close_to_tell": 11}, "mean_difference": 0.00235, "mean_absolute_difference_as_percent_of_the_mean_size": 3.0, "mean_absolute_difference_in_changes_between_members_as_percent_of_their_mean_size": 8.3}, "RPBE against rev-vdW-DF2": {"on_each_member's_sign": {"agree": 16, "disagree": 0, "too_close_to_tell": 1}, "on_each_pair's_order": {"agree": 117, "disagree": 1, "too_close_to_tell": 18}, "mean_difference": -0.00471, "mean_absolute_difference_as_percent_of_the_mean_size": 8.1, "mean_absolute_difference_in_changes_between_members_as_percent_of_their_mean_size": 22.5}}}, {"quantity": "the barrier, as the rise from the reactants to the highest of them, the top and the products, in eV", "methods_and_checks": ["Plane-wave PAW DFT. rev-vdW-DF2 made the structures and vibrations, from starts that learned potentials proposed, and r²SCAN+rVV10, optB88-vdW and RPBE are single points on those structures. optB88-vdW is close kin to rev-vdW-DF2, so their agreement shows little, and RPBE has no dispersion, so it binds large fragments too weakly. A star marks what is adsorbed. Each fragment is alone in its cell on a clean face, where a film that grows is crowded and rough. Energies are electronic, with no zero-point energy unless they say so. Against 15 barriers of small molecules on Ru, Rh, Ir and NiAl, derived from measurements (three are those of functionals that match molecular beams, one of them RPBE), the mean absolute error was 0.41 eV (46% of the mean size) in rev-vdW-DF2, 0.50 (55%) in r²SCAN+rVV10, 0.35 (39%) in optB88-vdW and 0.16 (18%) in RPBE. On average rev-vdW-DF2 put the 7 from the gas 0.56 eV (77%) too low, the 5 splittings on the surface 0.29 eV (31%) too low and the 3 recombinations 0.28 eV (22%) too high. In rev-vdW-DF2, 29 differences between them of over 0.2 eV (0.87 on average) were 58% off, and 86% had the right sign. So rev-vdW-DF2 missed our pass mark (0.2 eV and 25%, with differences under 50% off and 85% right in sign). RPBE met it. Trends between faces are barely tested. No measured case had a halogen, a precursor or a large ligand, or was on Mo or a silicide."], "members": [{"member": "Co(0001)", "rev-vdW-DF2": 1.54, "r²SCAN+rVV10": 1.24, "optB88-vdW": 1.58, "RPBE": 1.52}, {"member": "Cu(111)", "rev-vdW-DF2": 0.89, "r²SCAN+rVV10": 0.98, "optB88-vdW": 0.89, "RPBE": 0.87}, {"member": "Ir(100)", "rev-vdW-DF2": 1.2, "r²SCAN+rVV10": 1.22, "optB88-vdW": 1.27, "RPBE": 1.28}, {"member": "Ir(111)", "rev-vdW-DF2": 1.63, "r²SCAN+rVV10": 1.7, "optB88-vdW": 1.63, "RPBE": 1.64}, {"member": "Ir(211)", "rev-vdW-DF2": 2.31, "r²SCAN+rVV10": 2.34, "optB88-vdW": 2.35, "RPBE": 2.44}, {"member": "Mo(110)", "rev-vdW-DF2": 1.7, "r²SCAN+rVV10": 1.76, "optB88-vdW": 1.77, "RPBE": 1.77}, {"member": "Mo(111)", "rev-vdW-DF2": 0.93, "r²SCAN+rVV10": 0.94, "optB88-vdW": 0.97, "RPBE": 0.8}, {"member": "Mo(321)", "rev-vdW-DF2": 1.53, "r²SCAN+rVV10": 1.61, "optB88-vdW": 1.58, "RPBE": 1.51}, {"member": "Ni(111)", "rev-vdW-DF2": 1.6, "r²SCAN+rVV10": 1.41, "optB88-vdW": 1.62, "RPBE": 1.61}, {"member": "Pt(111)", "rev-vdW-DF2": 1.5, "r²SCAN+rVV10": 1.63, "optB88-vdW": 1.48, "RPBE": 1.44}, {"member": "Rh(100)", "rev-vdW-DF2": 1.2, "r²SCAN+rVV10": 1.28, "optB88-vdW": 1.23, "RPBE": 1.21}, {"member": "Rh(111)", "rev-vdW-DF2": 1.72, "r²SCAN+rVV10": 1.77, "optB88-vdW": 1.72, "RPBE": 1.72}, {"member": "Rh(211)", "rev-vdW-DF2": 2.04, "r²SCAN+rVV10": 2.11, "optB88-vdW": 2.09, "RPBE": 2.18}, {"member": "Ru(0001)", "rev-vdW-DF2": 2.16, "r²SCAN+rVV10": 2.3, "optB88-vdW": 2.15, "RPBE": 2.1}, {"member": "Ru(10-11)", "rev-vdW-DF2": 1.59, "r²SCAN+rVV10": 1.67, "optB88-vdW": 1.55, "RPBE": 1.63}, {"member": "Ru(10-15)", "rev-vdW-DF2": 2.12, "r²SCAN+rVV10": 2.18, "optB88-vdW": 2.15, "RPBE": 2.31}, {"member": "W(110)", "rev-vdW-DF2": 1.83, "r²SCAN+rVV10": 1.94, "optB88-vdW": 1.9, "RPBE": 1.91}], "agreement": {"margin": 0.05, "all methods but RPBE": {"on_each_member's_sign": {"agree": 17, "disagree": 0}, "on_each_pair's_order": {"agree": 115, "disagree": 4, "too_close_to_tell": 17}}, "all methods": {"on_each_member's_sign": {"agree": 17, "disagree": 0}, "on_each_pair's_order": {"agree": 114, "disagree": 8, "too_close_to_tell": 14}}, "r²SCAN+rVV10 against rev-vdW-DF2": {"on_each_member's_sign": {"agree": 17, "disagree": 0}, "on_each_pair's_order": {"agree": 119, "disagree": 2, "too_close_to_tell": 15}, "mean_difference": 0.0347, "mean_absolute_difference_as_percent_of_the_mean_size": 5.7, "mean_absolute_difference_in_changes_between_members_as_percent_of_their_mean_size": 22.1}, "optB88-vdW against rev-vdW-DF2": {"on_each_member's_sign": {"agree": 17, "disagree": 0}, "on_each_pair's_order": {"agree": 120, "disagree": 0, "too_close_to_tell": 16}, "mean_difference": 0.0259, "mean_absolute_difference_as_percent_of_the_mean_size": 2.1, "mean_absolute_difference_in_changes_between_members_as_percent_of_their_mean_size": 8.2}, "RPBE against rev-vdW-DF2": {"on_each_member's_sign": {"agree": 17, "disagree": 0}, "on_each_pair's_order": {"agree": 124, "disagree": 1, "too_close_to_tell": 11}, "mean_difference": 0.0265, "mean_absolute_difference_as_percent_of_the_mean_size": 3.9, "mean_absolute_difference_in_changes_between_members_as_percent_of_their_mean_size": 19.9}}}]}